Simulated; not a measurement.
{"formula": "CuZnTe2", "space_group": "R3m", "property": "electric field gradients and quadrupole couplings", "method": {"name": "r²SCAN+rVV10", "program": "dft", "known_error": "In our tests on 74 crystals, 83 quadrupole couplings of various elements lay typically 10% from the measured ones, and within 25% four times in five, though small ones can be far off."}, "notes": ["The gradients are for atoms at rest. Vzz is the tensor's principal value of largest size. A coupling is the size of eQVzz/h, for the isotope's tabulated quadrupole moment Q (Stone, IAEA, INDC(NDS)-0833, 2021). A site's number counts its element's sites in the structure's order.", "Spin–orbit coupling is left out, which can move the gradients at and beside Te. In our tests it moved some heavy elements' by next to nothing, and Bi's in Bi₂Se₃ by over half."], "caution": "Some of these results are doubtful; see the notes after them.", "structure": {"cell": {"a": 4.186, "c": 20.709}, "sites": [["Cu", "3a", 0, 0, 0], ["Zn", "3a", 0, 0, 0.497], ["Te", "3a", 0, 0, 0.371], ["Te", "3a", 0, 0, 0.8767]], "relaxed_in": "r²SCAN+rVV10", "starting_structure": "a calculated one from the Alexandria database"}, "values": {"sites": {"Cu": {"Vzz_1e21_V_per_m2": -1.76, "asymmetry": 0.0, "Vzz_axis": "along c (towards a neighbouring Te)", "isotope": "63Cu", "quadrupole_coupling_size_MHz": 9.39, "highest_NQR_line_MHz": 4.69}, "Zn": {"Vzz_1e21_V_per_m2": 0.18, "asymmetry": 0.0, "isotope": "67Zn", "quadrupole_coupling_size_MHz": 0.523, "highest_NQR_line_MHz": 0.157}, "Te1": {"Vzz_1e21_V_per_m2": null}, "Te2": {"Vzz_1e21_V_per_m2": 0.84, "asymmetry": 0.0}}}, "ground_state": {"method": "r²SCAN+rVV10", "program": "dft", "energy_above_hull_meV_per_atom": 44, "magnetic_order": "none"}, "notes_on_the_results": {"notes": ["In 10²¹ V/m², Vzz comes out as −0.74 (asymmetry 0.00) at Te1. That isn't given as a value, since it changes much with the k-points.", "By Löwdin's projections, Cu's d orbitals hold 9.72 electrons, and dxy + dx²−y² − (dxz + dyz)/2 − dz² is −0.04, with z along the axis of Vzz. These counts move charge from anions to cations, so they compare only between sites with like neighbours, and to about 0.03 electron. A positive imbalance makes Vzz more positive, but uneven p orbitals, which aren't counted, often outweigh it.", "At Zn and Te2, a coarser mesh of k-points may change the gradient by up to a quarter, or by 0.04 × 10²¹ V/m² where it is small."]}, "run_times": {"this_property": ["r²SCAN+rVV10 single point with electric field gradients, 2 runs (4 atoms): 15 s (4,000 k-points) and 41 s (10,800 k-points) on 16 vCPUs (AMD EPYC).", "r²SCAN+rVV10 single point (4 atoms, 2,048 k-points): 50 s on 4 vCPUs (AMD EPYC).", "Together these used 18 vCPU-minutes."]}}